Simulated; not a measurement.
{"formula": "Ni3Se4", "space_group": "C2/m", "property": "band gap", "method": {"name": "HSE06, without phonons or spin–orbit coupling", "program": "dft", "known_error": "In our tests HSE06 left no gap in two magnets that are measured to have one of about 1 eV or more."}, "notes": ["The calculation keeps the crystal's symmetry, so it could miss a gap that needs orbitals or charges to order, or atoms to pair.", "The remaining notes are on the crystal's structure and ground state.", "A real form can lie above another if it is made at high pressure or temperature. DFT can also misrank two forms, as r²SCAN puts rutile above anatase, and hcp Co above bcc.", "Without a U, r²SCAN can turn an insulating sulfide or selenide with moments into a metal, as r²SCAN did GaV₄S₈ in our tests, though most such metals had no gap in HSE06 either.", "r²SCAN can give a metal moments that are too large, or that the real one lacks, and can choose the wrong order."], "structure": {"cell": {"a": 12.333, "b": 3.637, "c": 6.22, "beta": 121.59}, "sites": [["Ni", "2a", 0, 0, 0], ["Ni", "4i", 0.2598, 0, 0.2463], ["Se", "4i", 0.1217, 0, 0.785], ["Se", "4i", 0.3663, 0, 0.7075]], "relaxed_in": "r²SCAN", "starting_structure": "a measured one from the Crystallography Open Database"}, "values": {"band_gap_eV": 0.0}, "measured": ["Measured: band gap 0 eV (metallic, no gap)."], "ground_state": {"method": "r²SCAN", "program": "dft", "energy_above_hull_meV_per_atom": 40, "band_gap_eV": 0.0, "magnetic_order": "ferrimagnetic"}, "notes_on_the_results": {"notes": ["Neither spin has a gap at the Fermi level in HSE06.", "The remaining notes are on the crystal's structure and ground state.", "The crystal lies 40 meV per atom above another structure of this formula, one from the Materials Project in space group Fd-3m."]}, "run_times": {"this_property": ["HSE06 single point with band energies, 2 runs (7 atoms, 135 k-points, bands at 11 k-points, spin-polarised): 7.2 to 8.4 min each on 16 vCPUs (AMD EPYC).", "PBEsol+U single point, 6 runs (7 atoms, 30 k-points, spin-polarised): 4 to 10 s each on 4 vCPUs (AMD EPYC), summing to 37 s.", "PBEsol+U search for the lowest filling of the orbitals (7 atoms, 30 k-points, spin-polarised, light settings): 5 s on 4 vCPUs (AMD EPYC).", "Together these used 4.2 vCPU-hours."]}}